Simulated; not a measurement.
{"formula": "Cs2Y2PaSe6", "space_group": "C2/m", "property": "phonon spectrum", "method": {"name": "harmonic phonons by finite displacements in r²SCAN+rVV10", "program": "The DFT code for the forces and phonopy 4.13 for the interpolation, with our own scripts for the force constants and sums", "known_error": "In our tests of r²SCAN on magnetic insulators, mostly with a U, the highest optical frequency at Γ, without any longitudinal shift, was typically 1% from the measured one and at worst 35% (17 crystals), and the entropy, which lacks the spins' part, up to 22% too low (4)."}, "notes": ["The force constants are from frozen waves at 6 distinct wavevectors, on a superlattice that is at least 14 Å across.", "The LO–TO splitting is from Born charges and ε∞ found by perturbation theory with PBEsol+U, on the crystal as relaxed in PBEsol+U, with a U of 4 eV on Pa, so the longitudinal modes and the highest frequency are less sure than the rest.", "The optical frequencies at Γ are without the shift of the longitudinal modes.", "The sums over the modes are given whether or not the crystal survives to each temperature, and leave out anharmonicity, thermal expansion and the spins' part.", "An instability between the calculated wavevectors could be missed, as could a weak one to a uniform strain.", "The Debye temperature is that of a Debye spectrum with the same mean frequency, and can lie far from the usual one, which rests on the sound waves.", "The dispersion's lines are in the reciprocal axes of the conventional cell, and run from Γ up to the wave that doubles the primitive cell. A point with * is interpolated, which is least sure for the lowest branches, and can make a real mode imaginary. At ζ = 0 the longitudinal modes have their shift for that direction.", "Wavevectors q are in the reciprocal axes of the conventional cell. After ≡ comes the shortest equivalent one.", "The vibrations are calculated without spin–orbit coupling, which can shift them with such heavy atoms.", "The remaining notes are on the crystal's structure and ground state.", "Few compounds of Pa have been made, so a missing competing phase is likelier than usual.", "A partly filled 5f shell has several states in r²SCAN, and a calculation can end in one that is up to 0.1 eV per atom above the lowest, with another gap and another ranking of the magnetic orders.", "r²SCAN puts the filled 5f levels of protactinium too high and the empty ones too low, so the real gap may be much wider than r²SCAN's.", "With spin–orbit coupling a gap in r²SCAN+rVV10 is usually too narrow, so it needn't be nearer the real one than the gap without.", "r²SCAN+rVV10 can choose the wrong magnetic order, or give one to a crystal that really has none."], "caution": "The crystal's structure or ground state is in some doubt; see the notes after the results.", "values": {"has_imaginary_modes": false, "highest_frequency_cm-1": 222, "optical_frequencies_at_gamma_cm-1": [48, 50, 55, 55, 65, 67, 75, 86, 104, 106, 113, 115, 124, 124, 125, 129, 139, 146, 147, 151, 151, 151, 154, 157, 175, 175, 177, 181, 181, 206], "highest_longitudinal_frequency_at_gamma_cm-1": 221, "frequencies_at_zone_boundary_cm-1": {"q = (0, 0, 1/2)": [24, 25, 42, 43, 48, 55, 55, 67, 67, 76, 83, 105, 106, 112, 114, 124, 124, 125, 128, 140, 146, 147, 151, 151, 151, 154, 159, 174, 174, 178, 182, 182, 222], "q = (1/2, 1/2, 0)": [28, 44, 45, 53, 57, 61, 61, 70, 71, 73, 76, 78, 93, 99, 114, 123, 124, 127, 134, 142, 147, 148, 152, 152, 154, 156, 157, 174, 175, 181, 195, 201, 212], "q = (1, 0, 0) ≡ (0, 1, 0)": [29, 44, 46, 52, 52, 56, 58, 68, 71, 76, 80, 85, 91, 94, 119, 122, 125, 129, 131, 142, 147, 149, 151, 154, 154, 155, 158, 172, 174, 180, 200, 202, 210], "q = (1, 0, 1/2) ≡ (0, 1, 1/2)": [35, 39, 40, 56, 59, 63, 63, 67, 68, 75, 76, 77, 95, 96, 118, 123, 125, 129, 131, 141, 147, 149, 151, 153, 154, 155, 158, 172, 176, 187, 193, 202, 206], "q = (1/2, 1/2, 1/2)": [35, 38, 44, 50, 54, 59, 62, 67, 74, 74, 77, 78, 93, 101, 115, 123, 124, 127, 135, 142, 147, 148, 152, 152, 154, 156, 157, 173, 179, 183, 195, 200, 206]}, "dispersion_cm-1": {"(ζ, 0, 0)": {"ζ = 0": [0, 0, 0, 48, 50, 55, 55, 65, 67, 75, 86, 104, 107, 113, 115, 123, 124, 125, 129, 139, 146, 148, 151, 151, 154, 157, 173, 175, 177, 181, 181, 202, 218], "ζ = 1/2*": [37, 40, 46, 51, 55, 56, 62, 66, 73, 74, 76, 82, 91, 108, 110, 121, 125, 126, 136, 143, 148, 149, 151, 153, 155, 157, 160, 164, 173, 176, 200, 201, 215], "ζ = 1": [29, 44, 46, 52, 52, 56, 58, 68, 71, 76, 80, 85, 91, 94, 119, 122, 125, 129, 131, 142, 147, 149, 151, 154, 154, 155, 158, 172, 174, 180, 200, 202, 210]}, "(0, ζ, 0)": {"ζ = 0": [0, 0, 0, 48, 51, 55, 55, 65, 67, 75, 86, 106, 106, 113, 115, 123, 124, 125, 129, 139, 146, 147, 151, 151, 153, 157, 175, 175, 177, 181, 181, 206, 217], "ζ = 1/2*": [19, 31, 41, 46, 53, 54, 59, 65, 66, 75, 83, 92, 96, 109, 118, 123, 125, 126, 130, 138, 145, 150, 152, 153, 154, 158, 164, 170, 174, 190, 193, 196, 215], "ζ = 1": [29, 44, 46, 52, 52, 56, 58, 68, 71, 76, 80, 85, 91, 94, 119, 122, 125, 129, 131, 142, 147, 149, 151, 154, 154, 155, 158, 172, 174, 180, 200, 202, 210]}, "(0, 0, ζ)": {"ζ = 0": [0, 0, 0, 48, 50, 55, 55, 65, 67, 75, 101, 104, 108, 113, 115, 123, 125, 125, 129, 139, 146, 147, 151, 151, 151, 154, 157, 175, 175, 177, 181, 181, 221], "ζ = 1/4*": [16, 16, 30, 45, 47, 55, 55, 65, 67, 76, 94, 104, 107, 113, 115, 124, 125, 125, 129, 140, 146, 147, 151, 151, 151, 154, 158, 175, 175, 178, 181, 181, 221], "ζ = 1/2": [24, 25, 42, 43, 48, 55, 55, 67, 67, 76, 83, 105, 106, 112, 114, 124, 124, 125, 128, 140, 146, 147, 151, 151, 151, 154, 159, 174, 174, 178, 182, 182, 222]}}, "density_of_states": {"bin_width_cm-1": 20, "percent_of_modes": [0, 6, 13, 14, 6, 7, 13, 22, 8, 7, 5, 0]}, "mean_frequency_cm-1": 117, "mean_frequency_by_element_cm-1": {"Cs": 58, "Y": 142, "Pa": 102, "Se": 131}, "debye_temperature_of_the_mean_frequency_K": 225, "widest_gap_cm-1": 0, "zero_point_energy_meV_per_atom": 21.8, "vibrational_free_energy_meV_per_atom": {"50 K": 20, "100 K": 14, "200 K": -13, "298 K": -52, "600 K": -216, "1000 K": -492}, "vibrational_entropy_J_per_K_mol_atoms": {"50 K": 7.3, "100 K": 18.1, "200 K": 33.2, "298 K": 42.7, "600 K": 59.8, "1000 K": 72.5}, "isochoric_heat_capacity_J_per_K_mol_atoms": {"50 K": 11.5, "100 K": 19.4, "200 K": 23.3, "298 K": 24.2, "600 K": 24.7, "1000 K": 24.9}, "isochoric_specific_heat_at_298_K_J_per_g_K": 0.232, "mean_on_site_force_constant_N_per_m": {"Cs": 29, "Y": 121, "Pa": 184, "Se": 88}, "rms_displacement_along_one_axis_at_298_K_Å": {"Cs": 0.152, "Y": 0.103, "Pa": 0.096, "Se": 0.107}, "rms_displacement_along_one_axis_at_0_K_Å": {"Cs": 0.05, "Y": 0.041, "Pa": 0.032, "Se": 0.044}, "rms_displacement_by_axis_at_298_K_Å": {"Cs": {"a": 0.165, "b": 0.163, "c": 0.126}, "Y": {"a": 0.092, "b": 0.094, "c": 0.118}, "Pa": {"a": 0.089, "b": 0.086, "c": 0.11}, "Se": {"a": 0.105, "b": 0.105, "c": 0.11}}}, "structure": {"cell": {"a": 7.223, "b": 12.523, "c": 8.823, "beta": 106}, "sites": [["Cs", "4g", 0, 0.1676, 0], ["Y", "4h", 0, 0.3334, 0.5], ["Pa", "2c", 0, 0, 0.5], ["Se", "4i", 0.2709, 0, 0.3152], ["Se", "8j", 0.2285, 0.166, 0.6848]], "relaxed_in": "r²SCAN+rVV10", "starting_structure": "a calculated one from the Alexandria database"}, "ground_state": {"method": "r²SCAN+rVV10", "program": "dft", "energy_above_hull_meV_per_atom": 0, "magnetic_order": "ferromagnetic", "kind_of_order_is_decided_in_this_method": false}, "notes_on_the_results": {"notes": ["The zone's boundary is listed only where a wave doubles the cell. The softest mode there has 50% of its kinetic energy on Se, 31% on Pa and 19% on Y, and moves the atoms mostly along a.", "The spectrum has no gap wider than 6 cm⁻¹.", "The forces are those of its calculated ferromagnetic order at 0 K.", "The remaining notes are on the crystal's structure and ground state.", "The ground state's moments on protactinium are the spins alone, without the orbital moments that spin–orbit coupling brings. The real moments on protactinium, and their order, may be quite different, or they may vanish.", "The magnetic order is undecided, since the lowest states are too close to rank with confidence. The spins lie 7.2 Å or more apart and hardly couple, so they would be paramagnetic at all but the lowest temperatures."]}, "run_times": {"this_property": ["r²SCAN+rVV10 single point, 90 runs (spin-polarised): from 2.1 min (11 atoms, 192 k-points) to 25 min (22 atoms, 96 k-points) on 16 vCPUs, summing to 19 h.", "PBEsol+U single point, 5 runs (11 atoms, spin-polarised): from 14 s (18 k-points, light settings) to 10 min (30 k-points) on 4 vCPUs (Intel Xeon), summing to 12 min.", "PBEsol+U search for the lowest filling of the orbitals, 2 runs (11 atoms, 8 k-points, spin-polarised, light settings): 13 to 31 s each on 4 vCPUs (Intel Xeon).", "PBEsol+U relaxation (11 atoms, 30 k-points, spin-polarised, 5 steps): 58 s on 16 vCPUs (Intel Xeon).", "PBEsol+U single point with band energies, 3 runs (11 atoms, 96 k-points, spin-polarised): from 25 s (bands at 17 k-points) to 45 s (bands at 76 k-points) on 16 vCPUs (Intel Xeon), summing to 1.7 min.", "PBEsol+U DFPT permittivity and Born charges with their ground state (11 atoms, 45 k-points, 96-point k-mesh for the field's response in a reduced basis, spin-polarised): 4.8 min on 16 vCPUs (Intel Xeon).", "phonopy, phonon spectrum and thermal properties from given force constants (11 atoms): 3 s on 4 vCPUs (AMD EPYC).", "phonopy, phonon density of states from given force constants (11 atoms): 2 s on 4 vCPUs (AMD EPYC).", "phonopy, phonon dispersion from given force constants (11 atoms): 2 s on 4 vCPUs (AMD EPYC).", "Together these used 307 vCPU-hours."]}}